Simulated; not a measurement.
{"title": "Diffusion of W through orthorhombic MoN, by Mo vacancies", "series": ["Guests in orthorhombic MoN, on the Mo site", "W in conducting nitrides, on a metal's site"], "method": "Plane-wave PAW DFT in our DFT code, in a neutral periodic cell of the ideal crystal, of fixed size, at 0 K, with no zero-point energy or spin–orbit coupling. The learned potential PET-OMat-S 1.0 proposed starting structures, and gives none of the values. r²SCAN relaxed them with quicker settings: a 2×2×2 k-mesh, a smearing of 0.2 eV, coarser grids, larger cores for a host's late metals, and plane waves that fade out around 390 eV. r²SCAN's energies are single points at those structures, on a 7×7×6 mesh (interpolated from a coarser one) with that cutoff at 510 eV and a search for lower electronic and magnetic states, and are extrapolated from a smearing of 0.1 eV to none. PBEsol, RPBE and optB86b-vdW gave single points on the coarse mesh, with spin only where r²SCAN has moments and with those structures stretched to each one's own lattice, and take r²SCAN's correction for the mesh. As a second code, VASP repeated r²SCAN's single points on the coarse mesh, at 600 eV and with its own PAW datasets, and takes the same correction. It's left out where its run seems to have lost the guest's moment, or didn't converge. ", "search": "The potential found 22 forms and tried 89 paths between them. r²SCAN then made 17 relaxations, screened the saddles that could matter by single points, and made 12 climbing-image elastic bands, from bent starts. No saddle's vibrations were calculated. The search allows one vacancy, within 4.8 Å of the guest, and at most one host atom on a wrong site, so it leaves out clusters of vacancies. This is diffusion through the perfect lattice, while in a real film grain boundaries are often much faster.", "definitions": "The migration barrier is the highest saddle of the lowest path found on which the guest can travel without end, over the defect's lowest form. The pair has to travel as a whole, so the vacancy must also get round the guest, or leave it and come back. A binding energy is positive where the two attract. The activation energies are the highest saddle over the lone guest on its site, with and without the cost of making the vacancy, and hold at low temperature while few guests are paired. But where a vacancy costs less than the binding energy, most guests on these sites are paired in equilibrium, so the one with equilibrium vacancies counts from the pair, and equals the migration barrier. Clusters aren't allowed for. A guest that prefers another sort of site has to pay that difference too. A removed host atom goes to a reservoir at either of two limits. Each is where the host meets that pure element (body-centred cubic Mo; N₂ gas) or, if that comes first, where the other element's vacancies cost nothing. Each method has its own limits, which are named as in r²SCAN. These are outer bounds, which ignore antisites, the host's other compounds and any that the guest would form. A relaxation volume is by how much the defect would swell the crystal at a fixed shape (which the bulk modulus also assumes), and directions are on the conventional cell's three axes.", "known_errors": "Against measurements, the main method's activation energies with equilibrium vacancies, taken at a pure element's chemical potential or midway between the two and not at these records' narrower limits, were 51% off on average (2.25 eV, and at worst 101% too high, for Mo in MoSi₂) for 10 cases in TiC, ZrC, NbC, NiAl, MoSi₂, TiSi₂, CoSi₂ and TiN, and 9 were too high. That misses our mark for the values. The other functionals erred alike. The cell's size and the search's limits explain a part. The rest, which wasn't tested, is probably that real samples are off stoichiometry, and diffuse by clusters of defects or along boundaries. So diffusion in a real film may be many decades faster. The barrier wasn't checked apart from the other terms. In tests, a final mesh 1.6 times as dense moved 9 barriers by 0.01 eV on average (0.4% of their size, and 0.03 eV at most), and 21 vacancies' formation energies by 0.03 eV on average (1.4% of their size, and 0.13 eV at most). Cells of twice the size moved 14 barriers by 0.09 eV on average (3.0% of their size, and 0.39 eV at most), and 12 vacancies' formation energies by 0.07 eV on average (2.3% of their size, and 0.29 eV at most). VASP in our DFT code's place moved 7 barriers by 0.01 eV on average (0.3% of their size, and 0.02 eV at most), and 4 vacancies' formation energies by 0.01 eV on average (0.3% of their size, and 0.02 eV at most). The search can miss a lower path or form. Of 53 routes that a test searched again, twice as hard and with other potentials, 4 ended with a saddle or a resting form over 0.1 eV lower, and 2 with one that much higher, by up to 23% of the barrier. Binding energies are less sure in proportion. The denser mesh moved 7 of them by 0.03 eV on average (9% of their size, and 0.06 eV at most), and the larger cells moved 10 by 0.04 eV (10%, and 0.14 eV at most).", "doubts": ["Some of these results are doubtful; see the notes after them."], "host": {"name": "orthorhombic MoN", "structure": "MnP type, a distortion of the NiAs stacking, as a model of the hexagonal δ phase, which is unstable at 0 K in r²SCAN", "space_group": "Pnma (62)", "r²SCAN lattice constants, Å": [5.619, 2.854, 5.016], "r²SCAN bulk modulus, GPa": 355, "supercell": "96 sites, at least 10.24 Å from their images", "formation energy, eV per atom": {"r²SCAN": -0.51, "PBEsol": -0.61, "RPBE": -0.22, "optB86b-vdW": -0.59, "r²SCAN in VASP": -0.52}, "r²SCAN mean Bader charges, e": {"Mo": 1.48, "N": -1.48}, "r²SCAN chemical potentials, in eV from the pure elements'": {"Mo-rich": {"Mo": 0.0, "N": -1.03}, "N-rich": {"Mo": -1.03, "N": 0.0}}}, "values": {"migration barrier, eV": {"r²SCAN": 2.68, "PBEsol": 3.14, "RPBE": 2.72, "optB86b-vdW": 2.98, "r²SCAN in VASP": 2.68}, "vacancy's formation energy, eV": {"against pure Mo": {"r²SCAN": 1.04, "PBEsol": 1.07, "RPBE": 0.53, "optB86b-vdW": 1.07, "r²SCAN in VASP": 1.03}, "Mo-rich": {"r²SCAN": 1.04, "PBEsol": 1.07, "RPBE": 0.53, "optB86b-vdW": 1.07, "r²SCAN in VASP": 1.03}, "N-rich": {"r²SCAN": 0.01, "PBEsol": 0.0, "RPBE": 0.09, "optB86b-vdW": 0.0, "r²SCAN in VASP": 0.0}}, "activation energy with equilibrium vacancies, eV": {"Mo-rich": {"r²SCAN": 3.59, "PBEsol": 4.05, "RPBE": 3.11, "optB86b-vdW": 3.9, "r²SCAN in VASP": 3.59}, "N-rich": {"r²SCAN": 2.68, "PBEsol": 3.14, "RPBE": 2.72, "optB86b-vdW": 2.98, "r²SCAN in VASP": 2.68}}, "binding energy of the lowest pair, eV": {"r²SCAN": 0.13, "PBEsol": 0.16, "RPBE": 0.14, "optB86b-vdW": 0.15, "r²SCAN in VASP": 0.12}, "activation energy at a fixed concentration of vacancies, eV": {"r²SCAN": 2.55, "PBEsol": 2.98, "RPBE": 2.58, "optB86b-vdW": 2.82, "r²SCAN in VASP": 2.56}, "r²SCAN binding energy of a pair 4.01 Å apart, partly with the quicker settings, eV": 0.05, "the path's highest hop that moves the guest": {"in which": "the guest moves 1.32 Å", "its top over the lowest pair, eV": {"r²SCAN": 2.57, "PBEsol": 2.7, "RPBE": 2.37, "optB86b-vdW": 2.58, "r²SCAN in VASP": 2.58}}, "directions": "That barrier is for travel along [1 0 0] or any equivalent. A vacancy that goes further than 4.8 Å from the guest wasn't tried, and might open more directions at that barrier.", "migration barrier in all three dimensions (an upper bound), eV": {"r²SCAN": 3.01, "PBEsol": 3.31, "RPBE": 2.91, "optB86b-vdW": 3.17}, "agreement": "r²SCAN, PBEsol, RPBE and optB86b-vdW put the migration barrier from 2.68 to 3.14 eV, a spread of 17% of r²SCAN's value."}, "rates": {"about": "Each is log₁₀ of a rate in s⁻¹, as ν exp(−E/kT) with that functional's energy. ν is 4.2 THz, the frequency in a sine-shaped well of the limiting hop's r²SCAN height, length and mass. That leaves out the entropy and the number of equivalent hops, which can add two or more decades, and an error of 0.1 eV is 0.75 decades at 400 °C.", "one pair's passages over the highest saddle": {"100 °C": {"r²SCAN": -23.6, "PBEsol": -29.8, "RPBE": -24.1, "optB86b-vdW": -27.6}, "400 °C": {"r²SCAN": -7.4, "PBEsol": -10.9, "RPBE": -7.7, "optB86b-vdW": -9.7}, "800 °C": {"r²SCAN": 0.0, "PBEsol": -2.1, "RPBE": -0.1, "optB86b-vdW": -1.3}}}, "the lowest form, in r²SCAN": {"form": "The guest is on a site of Mo, 0.04 Å from its centre. Empty site: Mo (2.8 Å from the guest).", "guest's nearest atoms' distances, Å": {"N": [2.12, 2.12, 2.15, 2.17, 2.17, 2.17], "Mo": [2.59, 2.64]}, "guest's Bader charge, e": 1.86, "guest's Bader volume, Å³": 10.9, "guest's moment, μB": 0.0, "relaxation volume, Å³": -4.9, "atoms around the guest (x y z from it, Å)": "N -1.45 1.38 0.70; N 1.33 1.35 -0.96; N 1.54 -0.04 1.50; N -1.48 -1.42 0.69; N 1.30 -1.44 -0.97; N -1.29 -0.03 -1.75; Mo 0.02 1.33 2.23; Mo 0.01 -1.41 2.23; Mo 2.81 -0.05 -0.30; Mo -2.82 0.01 -0.26; Mo -0.02 -2.91 0.01; Mo 0.01 1.35 -2.74; Mo 0.02 -1.41 -2.80; N -1.30 -0.03 3.23"}, "the highest saddle, in r²SCAN": {"on a hop in which": "an atom of Mo moves 2.71 Å", "that atom's nearest atoms' distances, Å": {"N": [1.98, 1.99, 2.46, 2.48, 2.53, 2.57], "Mo": [2.57]}, "guest's nearest atoms' distances, Å": {"N": [2.07, 2.12, 2.12, 2.16, 2.23, 2.27], "Mo": [2.64]}, "guest's Bader charge, e": 1.82, "guest's Bader volume, Å³": 10.8, "guest's moment, μB": 0.01, "relaxation volume, Å³": -1.2, "atoms around the guest (x y z from it, Å)": "N 1.36 0.06 1.56; N 1.01 1.61 -0.94; N 1.35 -1.25 -1.05; N -1.56 -1.32 0.68; N -1.52 1.49 0.64; N -1.36 0.05 -1.81; Mo -0.06 -1.41 2.23; Mo -0.05 -2.69 -0.06; Mo -0.07 1.55 2.21; Mo -2.89 0.09 -0.33; Mo -0.11 3.04 -0.03; Mo -0.04 -1.29 -2.82; Mo 0.03 1.47 -2.85; Mo 2.78 0.81 -1.40; N 1.44 -2.77 1.46; N -1.36 0.05 3.18"}, "path": {"about": "Energies here are r²SCAN's with the quicker settings, over form A, which is the lowest with the final ones. These hops can be repeated without end, and each round advances the guest by 2.81 Å along [1 0 0] on average.", "forms": {"A": {"energy, eV": 0.0, "form": "The guest is on a site of Mo, 0.04 Å from its centre. Empty site: Mo (2.8 Å from the guest)."}, "B": {"energy, eV": -0.01, "form": "The guest is on a site of Mo, 0.13 Å from its centre. Empty site: Mo (2.7 Å from the guest)."}, "C": {"energy, eV": 0.08, "form": "The guest is on a site of Mo, 0.04 Å from its centre. Empty site: Mo (4.0 Å from the guest)."}, "D": {"energy, eV": 2.05, "form": "The guest is on a site of Mo, 0.07 Å from its centre. Empty or shared sites: Mo (3.2 Å from the guest), Mo (4.1 Å from the guest). An atom of Mo (3.4 Å from the guest) lies off the sites, 1.9 Å from an atom of N."}, "E": {"energy, eV": 0.06, "form": "The guest is on a site of Mo, 0.1 Å from its centre. Empty site: Mo (3.0 Å from the guest)."}, "F": {"energy, eV": 2.05, "form": "The guest is on a site of Mo, 0.08 Å from its centre. Empty or shared sites: Mo (3.2 Å from the guest), Mo (4.1 Å from the guest). An atom of Mo (3.4 Å from the guest) lies off the sites, 1.9 Å from an atom of N."}, "G": {"energy, eV": 0.08, "form": "The guest is on a site of Mo, 0.05 Å from its centre. Empty site: Mo (4.0 Å from the guest)."}, "H": {"energy, eV": 0.05, "form": "The guest is on a site of Mo, 0.11 Å from its centre. Empty site: Mo (2.7 Å from the guest)."}, "I": {"energy, eV": 2.19, "form": "The guest lies off the sites, 1.39 Å from the nearest. Empty sites: Mo (1.4 Å from the guest), Mo (1.4 Å from the guest)."}}, "hops": [{"from": "B", "to": "C", "in which": "an atom of Mo moves 2.69 Å", "top, eV": 2.66}, {"from": "C", "to": "D", "in which": "an atom of Mo moves 1.35 Å", "top, eV": 2.43}, {"from": "D", "to": "E", "in which": "an atom of Mo moves 1.27 Å", "top, eV": 2.12}, {"from": "E", "to": "F", "in which": "an atom of Mo moves 1.33 Å", "top, eV": 2.4}, {"from": "F", "to": "G", "in which": "an atom of Mo moves 1.28 Å", "top, eV": 2.16}, {"from": "G", "to": "H", "in which": "an atom of Mo moves 2.71 Å", "top, eV": 2.69}, {"from": "H", "to": "I", "in which": "the guest moves 1.32 Å", "top, eV": 2.52}, {"from": "I", "to": "B", "in which": "the guest moves 1.27 Å", "top, eV": 2.23}]}, "notes_on_the_results": {"doubts": ["With the quicker settings the perfect supercell distorts by itself, and gains 0.07 eV. Its defects may distort it differently, so their energies are uncertain by about that much."]}, "run_times": ["r²SCAN relaxation of the perfect supercell, in our DFT code (96 atoms): 48 s on 16 vCPUs (AMD EPYC).", "r²SCAN single points at the full cutoff, on the fine mesh with a search for lower electronic states, and on the coarse mesh, in our DFT code, 10 runs (95 to 96 atoms): 403 to 696 s each on 16 vCPUs (AMD EPYC, Intel Xeon).", "single points in PBEsol, RPBE, optB86b-vdW, in our DFT code, 4 runs (95 to 96 atoms): 63 to 4,695 s each on 8 vCPUs (AMD EPYC, Intel Xeon).", "relaxations of a reference crystal or molecule in each functional, in our DFT code, 8 runs (1 to 8 atoms): 6 to 66 s each on 8 vCPUs (AMD EPYC).", "a search for forms and paths with the learned potential PET-OMat-S 1.0, which only proposes structures (95 atoms): 1,190 s on 8 vCPUs (AMD EPYC).", "a stretch of the search for the lowest path, which is many r²SCAN relaxations and elastic bands, in our DFT code, 6 runs (95 atoms): 1,327 to 3,454 s each on 16 vCPUs (AMD EPYC).", "single points in HSE06, in our DFT code (95 atoms): 94 s on one H100.", "a search for single sites' forms with the learned potential PET-OMat-S 1.0, which only proposes structures, 2 runs (95 to 96 atoms): 91 to 493 s each on 4 vCPUs (AMD EPYC).", "r²SCAN relaxations of one site, in our DFT code, 2 runs (95 to 96 atoms): 68 to 225 s each on 8 vCPUs (AMD EPYC)."]}